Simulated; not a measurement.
{"formula": "In5Sn", "space_group": "C2/m", "property": "Mössbauer parameters", "of": {"nucleus": "119Sn"}, "method": {"name": "r²SCAN", "program": "dft", "known_error": "In our tests its isomer shifts missed 27 measured ones by 0.12 mm/s on average, and its splittings were typically a quarter off, and too large for tin(II)."}, "notes": ["The parameters are for atoms at rest. Velocities are for the γ ray of 23.87 keV. The splitting has the sign of eQVzz, for the excited level's tabulated quadrupole moment Q of −132 mb (Stone, IAEA, INDC(NDS)-0833, 2021).", "The isomer shift is against CaSnO₃ or SnO₂, from the density at the nucleus by a straight line that is fitted to the measured shifts of 27 sites. How well it ranks similar crystals hasn't been tested.", "Spin–orbit coupling is left out, which can move the gradients at and beside In and Sn. In our tests it moved some heavy elements' by next to nothing, and Bi's in Bi₂Se₃ by over half.", "The remaining notes are on the crystal's structure and ground state.", "r²SCAN puts grey tin, the reference for Sn, about 0.1 eV per atom too far below white tin, the metal (against the real difference in Mehl et al., arXiv:2010.07168). So a metal's formation energy can be about 0.1 eV too high for each Sn atom, as our fit to measured intermetallics also finds, with a wide scatter. That changes its energy above the hull only where elemental Sn is a competing phase."], "caution": "The crystal's structure or ground state is in some doubt; see the notes after the results.", "values": {"sites": {"Sn": {"isomer_shift_mm_per_s": 2.66, "quadrupole_splitting_mm_per_s": 0.77, "Vzz_1e21_V_per_m2": -9.04, "asymmetry": 0.43, "Vzz_axis": "at 26° to its shortest bond (to In)"}}}, "structure": {"cell": {"a": 5.485, "b": 9.904, "c": 7.286, "beta": 124.93}, "sites": [["In", "2a", 0, 0, 0], ["In", "4g", 0, 0.3339, 0], ["In", "4h", 0, 0.1677, 0.5], ["Sn", "2d", 0, 0.5, 0.5]], "relaxed_in": "r²SCAN", "starting_structure": "a calculated one from the Alexandria database"}, "ground_state": {"method": "r²SCAN", "program": "dft", "energy_above_hull_meV_per_atom": 21, "magnetic_order": "none"}, "notes_on_the_results": {"notes": ["By Löwdin's projections, Sn's valence shell holds 1.51 s and 2.35 p electrons, of which the p orbital along the axis of Vzz holds 0.86 electrons, and the two across it 0.75 each on average. These counts move charge from anions to cations, so they compare only between sites with like neighbours, and to about 0.03 electron. In our tests an imbalance of under 0.2 electron followed the gradient poorly. In a few test crystals an s electron was worth about +3.6 mm/s of shift, and a p electron −0.4.", "The remaining notes are on the crystal's structure and ground state.", "The crystal's relaxation moved far from the starting structure."]}, "run_times": {"this_property": ["r²SCAN single point with electric field gradients, 2 runs (6 atoms): 12 s (1,280 k-points) and 20 s (2,520 k-points) on 16 vCPUs (AMD EPYC).", "r²SCAN single point (6 atoms, 576 k-points): 26 s on 4 vCPUs (AMD EPYC).", "Together these used 10 vCPU-minutes."]}}